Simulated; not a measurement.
{"formula": "ScAl3", "space_group": "Pm-3m", "property": "the elastic constants, and the bulk, shear and Young's moduli", "method": {"name": "small strains, starting from the crystal as relaxed in rVV10", "program": "VASP 6.6.1", "run_in": "rVV10", "as_run": ["VASP strained the relaxed crystal, in rVV10."], "in_general": "The cell is strained slightly along each independent direction, its atoms are relaxed, and the elastic constants are read from the stresses, in the ground state's own method and magnetic order. The moduli are Hill's means for a dense polycrystal at 0 K. They say how a perfect crystal gives at first, and nothing of when it yields or breaks. Our DFT code, VASP or ABINIT gives the forces and stresses, and our own scripts fit the constants to them. Outside our DFT code they also relax the atoms, and they correct VASP's stress for its cutoff."}, "notes": ["VASP strained the relaxed crystal, in rVV10."], "structure": {"cell": {"a": 4.097}, "sites": [["Sc", "1a", 0, 0, 0], ["Al", "3c", 0, 0.5, 0.5]], "relaxed_in": "rVV10", "starting_structure": "a calculated one from the Materials Project"}, "values": {"bulk_modulus_in_GPa": 89, "shear_modulus_in_GPa": 72, "Young's_modulus_in_GPa": 170}, "notes_on_the_results": {"notes": ["Elastic constants in GPa (atoms relaxed under strains of about 2%): C₁₁ = 182, C₁₂ = 41.7, C₄₄ = 73.4.", "A polycrystal, by Hill's mean: bulk modulus 88.6 GPa, shear modulus 72.2 GPa, Young's modulus 170 GPa, Poisson's ratio 0.18."]}, "run_times": {"this_calculation": ["The learned potential PET-OMat, finite-difference Hessian to precondition DFT's relaxation, 2 runs (4 atoms): 1 s each on 4 vCPUs (AMD EPYC).", "VASP, rVV10 relaxation in a fixed cell for the elastic constants, 2 runs (4 atoms, 18×18×18 k-mesh, 1 step): 2.0 to 2.9 min each on 16 vCPUs.", "Together these used 80 vCPU-minutes."]}}